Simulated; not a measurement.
{"formula": "SrCuBi", "space_group": "P6_3/mmc", "property": "Seebeck coefficient against doping and temperature", "of": {"carriers": "holes"}, "method": {"name": "Boltzmann equation at a constant relaxation time, on r²SCAN's bands with spin–orbit coupling and without rVV10", "program": "The DFT code and BoltzTraP2 26.3.1", "known_error": "In our tests on six undoped semimetals at 300 K, it had the wrong sign in four, and missed the measured coefficients by 9 to 177 μV/K. In later tests with the DFT code on ScAs and WSi₂, whose bands overlap by over 1 eV, it had the right signs, and missed their small coefficients by up to 7 μV/K. Our only test on a doped crystal whose bands overlap by over 0.1 eV in r²SCAN was Cu₃SbSe₄, which is really a semiconductor, and there it missed measured coefficients by up to 340 μV/K. Our checks add no k-points between the lines that a note describes, so a value can occasionally be off by several times what they show, above all where many bands cross near an edge, as in a supercell."}, "notes": ["Each mass is that of one parabolic band with as many holes and the same conductivity or Seebeck coefficient. Those are of the holes alone, and count the undoped crystal's own among them.", "The values without an axis are for grains of all orientations side by side.", "While one sign of carrier conducts, the coefficient depends on how the relaxation time changes with energy, and not on its length. The second set of values has scattering in proportion to the density of states, which in doped crystals missed measurements by more, nearly always falling short, and sometimes had the wrong sign. Among undoped semimetals it had the measured sign in CoSi, NbP, NbAs, TaAs and ScAs, but on r²SCAN's bands not in Fe₂VAl.", "Doping only moves the Fermi level in the static crystal's bands, which is crude at 10²¹ per cm³. Phonon drag and polarons are left out, and whether the crystal can be so doped or so heated isn't calculated."], "caution": "Some of these results are doubtful; see the notes after them.", "structure": {"cell": {"a": 4.61, "c": 8.85}, "sites": [["Sr", "2a", 0, 0, 0], ["Cu", "2c", "1/3", "2/3", 0.25], ["Bi", "2d", "1/3", "2/3", 0.75]], "relaxed_in": "r²SCAN+rVV10", "starting_structure": "a calculated one from the Materials Project"}, "values": {"net_doping_per_cm3": [1e+18, 1e+19, 1e+20, 1e+21], "seebeck_coefficient_microvolt_per_K": {"300 K": [-27, -15, 31, null], "600 K": [-22, -14, 43, null], "900 K": [-20, -15, 32, null]}, "seebeck_coefficient_with_scattering_by_density_of_states_microvolt_per_K": {"300 K": [75, 68, 9, null], "600 K": [59, 56, 24, null], "900 K": [49, 48, 30, null]}, "seebeck_coefficient_by_axis_microvolt_per_K": {"a": {"300 K": [-24, -11, 30, null], "600 K": [-17, -10, 43, null], "900 K": [-14, -9, 34, null]}, "c": {"300 K": [-65, -50, 41, null], "600 K": [-72, -60, 48, null], "900 K": [-72, -64, 14, null]}}, "conductivity_over_relaxation_time_1e18_per_ohm_m_s": {"300 K": [6.9, 6.8, 12, null], "600 K": [10, 10, 13, null], "900 K": [15, 15, 16, null]}, "conductivity_over_relaxation_time_by_axis_1e18_per_ohm_m_s": {"a": {"300 K": [9.4, 9.3, 17, null], "600 K": [14, 14, 18, null], "900 K": [20, 20, 22, null]}, "c": {"300 K": [1.8, 1.7, 3.0, null], "600 K": [2.9, 2.8, 3.4, null], "900 K": [4.5, 4.5, 4.7, null]}}, "undoped_seebeck_coefficient_microvolt_per_K": {"300 K": -28, "600 K": -23, "900 K": -21}, "undoped_seebeck_coefficient_with_scattering_by_density_of_states_microvolt_per_K": {"300 K": 75, "600 K": 60, "900 K": 49}, "undoped_seebeck_coefficient_by_axis_microvolt_per_K": {"a": {"300 K": -25, "600 K": -18, "900 K": -15}, "c": {"300 K": -66, "600 K": -73, "900 K": -73}}, "undoped_conductivity_over_relaxation_time_1e18_per_ohm_m_s": {"300 K": 6.9, "600 K": 10, "900 K": 15}, "undoped_conductivity_over_relaxation_time_by_axis_1e18_per_ohm_m_s": {"a": {"300 K": 9.4, "600 K": 14, "900 K": 20}, "c": {"300 K": 1.8, "600 K": 2.9, "900 K": 4.5}}, "undoped_carriers_of_each_sign_per_cm3": {"300 K": 2.8e+19, "600 K": 5.7e+19, "900 K": 9.7e+19}, "fermi_level_below_the_valence_band_top_eV": {"300 K": [0.24, 0.25, 0.39, null], "600 K": [0.3, 0.3, 0.39, null], "900 K": [0.35, 0.36, 0.42, null]}, "conductivity_mass_in_electron_masses": {"300 K": [0.15, 0.16, 0.23, null], "600 K": [0.2, 0.2, 0.24, null], "900 K": [0.24, 0.25, 0.27, null]}, "seebeck_mass_in_electron_masses": {"300 K": [0.16, 0.17, 0.22, null], "600 K": [0.2, 0.21, 0.23, null], "900 K": [0.24, 0.24, 0.26, null]}, "highest_power_factor_over_relaxation_time_1e10_W_per_m_K2_s": {"300 K": 1.2, "600 K": 4.8, "900 K": 10}, "doping_at_that_power_factor_per_cm3": {"300 K": 4e+20, "600 K": 4e+20, "900 K": 5e+20}, "seebeck_coefficient_at_that_power_factor_microvolt_per_K": {"300 K": 19, "600 K": 37, "900 K": 52}, "overlap_of_these_bands_eV": 0.23}, "ground_state": {"method": "r²SCAN+rVV10", "program": "dft", "energy_above_hull_meV_per_atom": 40, "magnetic_order": "none"}, "notes_on_the_results": {"notes": ["The undoped crystal's own electrons and holes change the coefficient by 10 μV/K or more up to 10¹⁹ per cm³ at 300 K, up to 10²⁰ at 600 K and up to 10²⁰ at 900 K, and the second set's often at heavier doping and lower temperature too. Those values, of which some even have their sign reversed, hang on the overlap, and on giving electrons and holes the same relaxation time. r²SCAN can close a real gap.", "The bands have an overlap of 0.23 eV, against a gap or overlap of under 0.05 eV without spin–orbit coupling. A narrow gap or an overlap can change much with the method, and these results with it.", "Within 0.3 eV of their top, the valence bands have maxima at a point near k = (0, 0, 0.19) (2 valleys). Here k is in the reciprocal axes of the conventional cell. Valleys with a barrier of under 15 meV between them count as one. Where two bands cross, the interpolation can make the crossing look like a valley.", "The sums count the calculated bands' states within 1.2 eV of the band edges, with BoltzTraP2's limit on the Fermi function's argument (fd._FD_XMAX) set to 60. For the second set, our script finds the mean squared velocity at each energy in bins of 0.005 meV, on up to eight randomly shifted k-meshes.", "BoltzTraP2 interpolated the bands from 1,028 k-points that symmetry leaves distinct, and misses further points near the edges by about 2 meV. The crystal's lattice planes lie up to 8.8 Å apart, so each k-point near a band edge was put on a line of 20 across the zone, at right angles to those planes. As a check, the sums were repeated with lines of half as many, and with a Fourier series that is smoother from one line to the next, and on a coarser mesh of the interpolated bands, each time with other random shifts. That changes the given tables of Seebeck coefficients and conductivities by 2% or less, with a coefficient's size taken as at least 86 μV/K and at most 500.", "If the real crystal has a gap, even HSE06 may leave it too narrow or closed, since the structure was relaxed without one, which can move the bonds that set it.", "The undoped values hang on the overlap, and the coefficient above all on the assumption that electrons and holes have the same relaxation time. At 300, 600 and 900 K the two sets disagree even in its sign, so the bands alone don't settle it.", "A null Seebeck coefficient at one doping is where the Fermi level would lie over 0.5 eV beyond the overlap, which wasn't calculated.", "The highest power factor is sought among the dopings of 10¹⁷ to 10²¹ per cm³ that give the coefficient the carriers' own sign, and leave the Fermi level within 0.5 eV of the overlap. At 300 and 900 K it is still rising at one of those limits. At 300, 600 and 900 K its coefficient is under 100 μV/K in size, so the carriers' own conduction of heat would leave a poor thermoelectric.", "The remaining notes are on the crystal's structure and ground state.", "The ground state's bands, in r²SCAN+rVV10, touch or overlap only slightly, and that functional can close a real gap."]}, "run_times": {"this_property": ["r²SCAN single point, 2 runs (6 atoms): 3 s (75 k-points) and 6 s (726 k-points) on 4 vCPUs (AMD EPYC).", "r²SCAN single point with band energies, 2 runs (6 atoms, 405 k-points): 4 s (bands at 3 k-points) and 8 s (bands at 128 k-points) on 4 vCPUs (AMD EPYC).", "r²SCAN single point with band energies (6 atoms, 405 k-points, bands at 372 k-points): 16 s on 16 vCPUs (AMD EPYC).", "r²SCAN+SOC single point with band energies, 4 runs (6 atoms, 405 k-points): from 12 s (bands at 30 k-points) to 32 s (bands at 224 k-points) on 16 vCPUs (AMD EPYC), summing to 82 s.", "r²SCAN+SOC single point with band energies, 3 runs (6 atoms, 405 k-points): from 87 s (bands at 213 k-points) to 2.6 min (bands at 212 k-points) on 4 vCPUs (Intel Xeon), summing to 6.1 min.", "BoltzTraP2, band interpolation and Boltzmann transport, 4 runs (6 atoms, 8 bands): from 37 s to 1.7 min (both of those: 1,028 irreducible k-points) on 4 vCPUs (AMD EPYC), summing to 4.7 min.", "BoltzTraP2, band interpolation and search for valleys (6 atoms, 8 bands, 397 irreducible k-points): 25 s on 4 vCPUs (AMD EPYC).", "Together these used 72 vCPU-minutes."]}}